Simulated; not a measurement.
{"formula": "GaAs", "space_group": "F-43m", "property": "sound speeds, the Debye temperature, and rough estimates of the thermal conductivity", "method": {"name": "Christoffel's equation for sound, starting from the crystal as relaxed in vdW-DF3-opt2", "program": "VASP 6.6.1", "run_in": "vdW-DF3-opt2", "by_quantity": ["Debye temperature, longitudinal speed of sound, transverse speed of sound: vdW-DF3-opt2, from the elastic constants"], "in_general": "The elastic constants, from strained cells in the ground state's own method, give the speeds and the Debye temperature. Cahill's model gives the conductivity of a glass, and Slack's formula a rough one for the crystal, with no scattering calculated and the anharmonicity guessed from Poisson's ratio. In our test on 51 measured crystals, with r²SCAN's elastic constants, Slack's was typically off by a factor of 2.6, either way. The ground state's own program gives the stresses. Our own scripts fit the elastic constants to them, and apply the published formulas."}, "structure": {"cell": {"a": 5.704}, "sites": [["Ga", "4a", 0, 0, 0], ["As", "4c", 0.25, 0.25, 0.25]], "relaxed_in": "vdW-DF3-opt2", "starting_structure": "a measured one from the Crystallography Open Database"}, "values": {"longitudinal_sound_speed_of_a_polycrystal_in_km/s": 4.8, "shear_sound_speed_of_a_polycrystal_in_km/s": 2.83, "Debye_mean_of_the_sound_speeds_in_km/s": 3.11, "highest_sound_speed_in_any_direction_in_km/s": 5.1, "lowest_sound_speed_in_any_direction_in_km/s": 2.35, "acoustic_impedance_of_a_polycrystal_in_MRayl": 24.9, "Debye_temperature_from_the_elastic_constants_in_K": 324, "least_lattice_thermal_conductivity_at_300_K_by_Cahill's_model_in_W/(m_K)": 0.67, "lattice_thermal_conductivity_at_300_K_by_Slack's_formula_in_W/(m_K)": 23.3}, "notes_on_the_results": {"notes": ["Sound, from the elastic constants by VASP's vdW-DF3-opt2: in a polycrystal 4.80 km/s lengthwise and 2.83 in shear, from a bulk modulus of 64.3 GPa, a shear modulus of 41.3 GPa and a density of 5.18 g/cm³. Its acoustic impedance is 24.9 MRayl.", "The three waves' speeds in km/s are 4.45, 3.20 and 3.20 along a. Over all directions they range from 2.35 to 5.10.", "Debye temperature: 324 K, from a mean speed of 3.11 km/s, which is over the single crystal's directions and weights the slowest waves most.", "Cahill's model gives 0.67 W/(m K) at 300 K for the conductivity that its lattice would have as a glass, which is roughly the least that it could have.", "Slack's formula gives 23 W/(m K) at 300 K, for 2 atoms in the primitive cell and a Grüneisen parameter of 1.43, which is only guessed from Poisson's ratio, 0.24. No scattering of phonons was calculated."]}, "run_times": {"this_calculation": ["The learned potential PET-OMat, finite-difference Hessian to precondition DFT's relaxation, 2 runs (2 atoms): 9 s each on 4 vCPUs (AMD EPYC).", "VASP, vdW-DF3-opt2 relaxation in a fixed cell for the elastic constants, 2 runs (2 atoms, 20×20×20 k-mesh, 2 steps): 3.4 to 3.5 min each on 16 vCPUs (AMD EPYC).", "Together these used 1.9 vCPU-hours."]}}